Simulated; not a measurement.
{"formula": "RbNaZnS2", "space_group": "C2/c", "property": "band gap", "method": {"name": "HSE06, without phonons or spin–orbit coupling, but for the values that name the coupling", "program": "dft", "known_error": "In our tests on 150 semiconductors to which it gave 1 to 4 eV, HSE06 missed the measured gap by 0.3 eV on average, and was up to about 1 eV too narrow in ionic ones."}, "values": {"band_gap_eV": 3.52, "gap_type": "direct", "valence_top_at": "Γ", "conduction_bottom_at": "Γ", "least_direct_gap_eV": 3.52, "band_gap_with_spin_orbit_eV": 3.52}, "structure": {"cell": {"a": 8.029, "b": 11.631, "c": 6.39, "beta": 123.35}, "sites": [["Rb", "4e", 0, 0.1218, 0.25], ["Na", "4e", 0, 0.7609, 0.25], ["Zn", "4e", 0, 0.4963, 0.25], ["S", "8f", 0.1837, 0.3929, 0.1288]], "relaxed_in": "r²SCAN+rVV10", "starting_structure": "a calculated one, made by putting other elements into a structure from the Materials Project or the Crystallography Open Database and relaxing it with the learned potential PET-OMat"}, "ground_state": {"method": "r²SCAN+rVV10", "program": "dft", "energy_above_hull_meV_per_atom": 17, "band_gap_eV": 2.93, "magnetic_order": "none"}, "notes_on_the_results": {"notes": ["Spin–orbit coupling doesn't change the gap in r²SCAN on this structure, and so is taken not to change HSE06's."]}, "run_times": {"this_property": ["HSE06 single point with band energies (10 atoms, 40 k-points, bands at 4 k-points): 10 s on 16 vCPUs (AMD EPYC).", "r²SCAN single point, 2 runs (10 atoms): 13 s (160 k-points) and 14 s (36 k-points) on 4 vCPUs (Intel Xeon).", "r²SCAN single point with band energies (10 atoms, 36 k-points, bands at 108 k-points): 7 s on 16 vCPUs (AMD EPYC).", "r²SCAN single point with band energies (10 atoms, 36 k-points, bands at 5 k-points): 9 s on 4 vCPUs (Intel Xeon).", "r²SCAN+SOC single point with band energies (10 atoms, 36 k-points, with a search for the band edges over many further k-points): 12 s on 16 vCPUs (AMD EPYC).", "Together these used 10 vCPU-minutes.", "Of these, the runs added for a study of the band edges with spin–orbit coupling (methods run: r²SCAN, r²SCAN+SOC) used 7.5 vCPU-minutes.", "A calculation may also rest on runs that weren't added for it."]}}